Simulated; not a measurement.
{"formula": "Mg3AgZn", "space_group": "Cmcm", "property": "Bader charges", "method": {"name": "r²SCAN, with Bader's analysis of the density", "program": "our DFT code", "known_error": "In our tests on over 100 crystals, our DFT code's and VASP's mean charges of an element differed by 0.01 e in the median, and by about 0.3 e at most, in perchlorates, where our DFT code's match a calculation with all the electrons."}, "notes": ["Sites are numbered by element in the order of the structure's list, and are given only where an element's atoms differ by 0.05 e or more.", "A Bader charge is not an oxidation state: in a salt it's usually smaller, and in an alloy it also counts how the atoms share the space.", "Our own script averages the atoms' charges, and gives any maximum of the density on a bond between two like atoms of a non-metal or metalloid to those atoms.", "Electrons between the atoms, as in an electride, count as an atom's unless the density has a maximum there."], "values": {"mean_charges_e": {"Mg": 1.24, "Ag": -2.12, "Zn": -1.61}, "charges_of_unlike_sites_e": {"Mg1": 1.17, "Mg2": 1.55, "Mg3": 1.01}, "mean_basin_volumes_Å3": {"Mg": 9.6, "Ag": 34.8, "Zn": 29.8}}, "structure": {"cell": {"a": 4.62, "b": 17.439, "c": 4.635}, "sites": [["Mg", "4c", 0, 0.0611, 0.25], ["Mg", "4c", 0, 0.2499, 0.25], ["Mg", "4c", 0, 0.4383, 0.25], ["Ag", "4c", 0, 0.8462, 0.25], ["Zn", "4c", 0, 0.6548, 0.25]], "relaxed_in": "r²SCAN", "starting_structure": "a calculated one from the Alexandria database"}, "ground_state": {"method": "r²SCAN", "program": "our DFT code", "energy_above_hull_meV_per_atom": 44, "magnetic_order": "none"}, "run_times": {"this_property": ["Our DFT code, r²SCAN single point with Bader charges (10 atoms, 540 k-points): 35 s on 4 vCPUs (AMD EPYC)."]}}